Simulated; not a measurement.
{"formula": "Sr4O(SeO3)Se2", "space_group": "Pm", "property": "elastic stiffness", "method": {"name": "r²SCAN, from the stresses under strains of about 1% with the atoms relaxed, at 0 K", "program": "dft", "known_error": "In our tests of r²SCAN on semiconductors and insulators without moments, the bulk modulus was typically 6% from the measured one (167 crystals), and the shear modulus 4%, mostly too high (57)."}, "notes": ["The constants are the independent ones, in Voigt's notation, with x along a and y in the plane of a and b.", "The first three moduli are a polycrystal's, as Hill's means of Reuss's and Voigt's bounds, and they give the sound speeds and the Debye temperature. The hydrostatic bulk modulus is a single crystal's, in the limit of zero pressure. The minimum conductivity is Cahill's estimate of what vibrations alone would carry in the same solid fully disordered, at high temperature, and isn't the crystal's.", "An elastically stable crystal can still have unstable vibrations.", "The remaining notes are on the crystal's structure and ground state.", "The gap in r²SCAN is typically 20 to 30% too narrow, by our tests."], "values": {"bulk_modulus_GPa": 51.0, "shear_modulus_GPa": 22.0, "young_modulus_GPa": 57.6, "poisson_ratio": 0.31, "elastically_stable": true, "elastic_constants_GPa": {"C11": 108, "C12": 29.1, "C13": 27.9, "C22": 87.3, "C23": 46.1, "C33": 65.7, "C44": 29.7, "C55": 20.1, "C66": 15.9, "C15": -2.2, "C25": 1.3, "C35": -4.6, "C46": 1.0}, "density_g_per_cm3": 4.44, "hydrostatic_bulk_modulus_GPa": 50.2, "bulk_modulus_bounds_GPa": [50.2, 51.9], "shear_modulus_bounds_GPa": [20.3, 23.6], "universal_anisotropy_index": 0.86, "bulk_over_shear_modulus": 2.32, "young_moduli_along_x_y_z_GPa": [94.0, 53.0, 38.5], "linear_compressibilities_along_x_y_z_per_TPa": [5.59, 4.24, 10.1], "longitudinal_sound_speed_km_per_s": 4.25, "transverse_sound_speed_km_per_s": 2.22, "mean_sound_speed_km_per_s": 2.49, "debye_temperature_K": 264, "minimum_lattice_thermal_conductivity_W_per_m_K": 0.61}, "structure": {"cell": {"a": 4.202, "b": 9.215, "c": 6.625, "beta": 108.35}, "sites": [["Sr", "1a", 0, 0, 0], ["Sr", "1b", 0.0506, 0.5, 0.0975], ["Sr", "2c", 0.7482, 0.2758, 0.4988], ["O", "1a", 0.8819, 0, 0.5886], ["O", "1b", 0.6701, 0.5, 0.332], ["O", "2c", 0.1809, 0.1422, 0.3557], ["Se", "1a", 0.2561, 0, 0.5379], ["Se", "2c", 0.4516, 0.2586, 0.8931]], "relaxed_in": "r²SCAN", "starting_structure": "a calculated one from the Alexandria database"}, "ground_state": {"method": "r²SCAN", "program": "dft", "energy_above_hull_meV_per_atom": 116, "magnetic_order": "none"}, "run_times": {"this_property": ["r²SCAN relaxation in a fixed cell for the elastic constants, 9 runs (11 atoms, 90 k-points): from 13 s (4 steps) to 46 s (7 steps) on 16 vCPUs, summing to 4.4 min."]}}